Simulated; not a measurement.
{"formula": "CoZnGa", "space_group": "Pmmm", "property": "magnetocrystalline anisotropy and orbital moments", "method": {"name": "r²SCAN with spin–orbit coupling, in the projected form, by second variation, summed by tetrahedra", "program": "dft", "known_error": "On 20 ferromagnetic metals in our tests, given their measured structures and orders, it had the measured easy direction for 16 and the anisotropy constant within a factor of two for 10, but another order can reverse its sign. r²SCAN has no unique form for spins that can tilt. On 60 random magnets with small cells, in the DFT code but with smearing, older PAW data and coarser k-meshes, the spin–orbit part in its multicollinear form, which we trust less, differed from the projected form's by a median of 21%, and had the other sign for 6. In the projected form, second variation came within 10% of self-consistent runs for 56 of the 58 of those that had both."}, "notes": ["The anisotropy is for 0 K, and includes the dipolar energy. We haven't tested the orbital moments against measurements.", "The remaining notes are on the crystal's structure and ground state.", "r²SCAN can give a metal moments that are too large, or that the real one lacks, and can choose the wrong order."], "structure": {"cell": {"a": 2.63, "b": 3.994, "c": 4.197}, "sites": [["Co", "1a", 0, 0, 0], ["Zn", "1d", 0.5, 0, 0.5], ["Ga", "1f", 0.5, 0.5, 0]], "relaxed_in": "r²SCAN", "starting_structure": "a calculated one from the Alexandria database"}, "values": {"anisotropy_constant_MJ_per_m3": 0.11, "anisotropy_energy_meV_per_magnetic_atom": 0.031, "easy_axis": "c", "hard_axis": "b", "direction_is_clear_of_the_k_point_error": true, "orbital_moments_μB": {"spins along c": {"Co": 0.054}, "spins along a": {"Co": 0.048}}}, "ground_state": {"method": "r²SCAN", "program": "dft", "energy_above_hull_meV_per_atom": 0, "magnetic_order": "antiferromagnetic"}, "notes_on_the_results": {"notes": ["In the calculated order, spins are opposed in all of the Co–Co pairs at 2.63 Å. The real crystal's pattern can be another.", "Spin–orbit coupling is added to the collinear state by second variation. In r²SCAN the spin moments within atomic spheres are Co ±1.07 μB.", "The easiest direction is c. Spins along a cost 0.0309 meV per magnetic atom more, and along b, the hardest, 0.0778. The barrier between the first two is K = 0.112 MJ/m³, to within about 0.010 from the k-points and how they are summed.", "In meV per magnetic atom, the energy along a less that along c is made of +0.0315 from spin–orbit coupling in second variation with smearing, −0.0054 from removing the smearing and +0.0049 from the dipolar fields between the atoms (without a sample's shape). Half the change in each element's spin–orbit energy is Co +0.0184, Zn −0.0131, Ga +0.0293. That splits what two elements cause together equally between them, and would add up to the first part if second order were exact.", "Orbital moments are means over a site's atoms, projected on orthogonalised (Löwdin) atomic orbitals, in second variation, and positive where parallel to the atom's spin.", "The dipolar part is summed over the spin density of the run without spin–orbit coupling. It leaves out each atom's field on itself, taking an atom to be all the points that lie nearest to it. With touching spheres as the atoms, it would be +0.0035 meV per magnetic atom, in place of +0.0049.", "In its projected form, r²SCAN sees the spin density only along the direction that is being tested, so a tilt of the spins away from that direction has no exchange field.", "The finest k-mesh has 4,096 points. The directions' energies are summed on it by tetrahedra, which have no smearing but converge more slowly with the k-mesh. The density, the spin and orbital moments and the elements' shares have a Gaussian smearing of 0.1 eV. The PAW data and the cutoff, of 561 eV, are the defaults of the DFT code."]}, "run_times": {"this_property": ["r²SCAN single point (6 atoms, 8×8×8 k-mesh, spin-polarised): 26 s on 4 vCPUs (Intel Xeon).", "NumPy and SciPy, dipolar sum over the spin density: 5 s on 4 vCPUs (Intel Xeon).", "r²SCAN single point with force-theorem magnetic anisotropy, continued from the converged state (6 atoms, 8×8×8 k-mesh, 16×16×16 k-mesh for the non-self-consistent bands, spin-polarised): 5.8 min on 4 vCPUs (Intel Xeon).", "Together these used 25 vCPU-minutes."]}}